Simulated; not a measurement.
{"title": "First ligand exchange, on 4H-SiC(0001), with one OH on each top Si atom: MoO₂Cl₂ binds at O–H and loses Cl as HCl", "sort": "first ligand exchange", "process": "Steps of this sort occur in a precursor's half-cycle of atomic layer deposition. These molecules and this surface are one of many combinations that were calculated for comparison, and need not be a working process.", "equation": "O–H* + MoO₂Cl₂ → O–MoO₂Cl* + HCl", "notation": "A star marks what is bound to the surface.", "surface": "4H-SiC(0001), with one OH on each top Si atom", "molecules": ["MoO₂Cl₂, dichlorodioxomolybdenum", "HCl, hydrogen chloride"], "series": [{"series": "on several surfaces: MoO₂Cl₂ binds at X–H and loses Cl as HCl", "what_changes": "the surface", "here": "4H-SiC(0001), with one OH on each top Si atom"}], "method": {"slab": "The slab was cut from the bulk crystal, with 4 bilayers and an H-capped back. The lowest bilayer and its H are held. The best arrangements from annealing with the learned potential PET-MAD-S were at most 0.01 eV lower in DFT. The cell has r²SCAN+rVV10's own lattice constants. The full, ordered layer is an idealised ending. It ends on a hexagonally stacked bilayer, which is one of this polytype's two sorts of terrace. For this record DFT relaxed all but the 36 held atoms of the slab's 132 (Si₄₈C₄₈H₂₄O₁₂), in a periodic cell of 10.65 by 10.65 Å at 120° (0.98 nm²) that is 30 Å high.", "dft": "Plane-wave PAW DFT in our DFT code, with a cutoff of 540 eV (around which the plane waves fade out), the Γ point alone, Gaussian smearing of 0.01 eV and a dipole correction. Each gas is one molecule in a box, at the same cutoff. Structures were converged on r²SCAN+rVV10's own forces, to 0.03 eV/Å unless a doubt says otherwise, by our optimiser, in which a learned potential only chooses the next point. Each energy is then a single point with a search for lower electronic states, magnetic ones included. The values in HSE06-D3(BJ), rev-vdW-DF2 and RPBE are such single points on r²SCAN+rVV10's structures, and not those methods' own minima or saddles. RPBE has no dispersion term, so can put a state that dispersion binds, as it does a large adsorbed molecule, far too high.", "search": "Paths were searched with the potential PET-MAD (PET-MAD-S 1.6, learned from r²SCAN without spin), with D3(BJ) added. From 12 choices of reacting atoms it relaxed 206 poses with the bonds half made, tried to climb from 35 of them to saddles, and drove the bonds from 20 other starts, and found 29 paths, repeats included. The choices were of these sorts: at an OH bonded to one Si, with that group's own hydrogen; at an OH bonded to one Si, with the proton of a neighbour, an OH bonded to one Si; at an OH bonded to one Si, with that group's own hydrogen, from a start that also touches an OH bonded to one Si. A second learned potential made 172 further searches for saddles and relaxed 200 poses of the adsorbed gas. 10 of the lowest paths were then tried in DFT. The record gives one that runs downhill from the gas if there is one, and otherwise the lowest, preferring those without side reactions. Each saddle has a negative curvature in DFT, and was followed down on both sides. A lower path, or another reaction altogether, may exist. Any barrier between the gas and the path's start wasn't searched for in DFT.", "clusters": "A value “on a cluster” is the slab's in HSE06-D3(BJ), plus the named method's less HSE06-D3(BJ)'s on C3H14Cl2MoO6Si4, which is cut from each structure around the reacting atoms, with H on its 10 cut bonds. A gas is its own cluster. Those runs are our DFT code's, all-electron and scalar-relativistic, with the functionals in x2c-TZVPPall with added diffuse functions, and with no counterpoise correction. Whatever the cluster leaves out, such as most of a molecule's binding by dispersion, stays the hybrid's. As a test of the cut, the change from r²SCAN+rVV10 to HSE06-D3(BJ) in the barrier differs by 0.08 eV between cluster and slab, or 11% of that value.", "zero_point_terms": "They are harmonic, from the vibrations of 11 atoms at and around the reacting bonds, with all the others held. Each is for r²SCAN+rVV10's own states, and needn't suit a method whose value is between others.", "warnings": "The optimiser's points go through the program's interface for dynamics, which can warn of a trajectory's energy whenever the search jumps to an unrelated structure. A real change of electronic state at a given structure shows against its single point, and is then listed as a doubt."}, "known_errors": ["This sort of step missed our check against measurements. Against 4 measured apparent activation energies, of silanes with silica's OH and of water with Al–CH₃, with zero-point terms added, r²SCAN+rVV10 was off by 0.27 eV on average (31% of their mean size), and too low in 2. On the same structures the error was 0.26 eV (30%) in HSE06-D3(BJ), 0.28 eV (33%) in rev-vdW-DF2, 0.48 eV (56%) in RPBE. Of 5 differences over 0.3 eV between those cases, r²SCAN+rVV10 had the right sign in 3, and was off by 0.45 eV (55%) on average. One reference was measured in supercritical CO₂, and one is our slope through two measured rates. No barrier of a metal precursor, or on a nitride, was checked. As a rough test of energies, one molecule's ligand exchanges in r²SCAN+rVV10 released this share of a whole cycle's measured heat, which includes the film's condensation: 72% for Al₂O₃.", "In 97 random steps of this kind, searched with one potential, a second search with twice the tries found a path more than 0.1 eV lower, or one with no barrier, in 16, where barriers averaged 0.9 eV. Three slower ones hadn't ended, and neither search can find a mechanism that wasn't among its routes.", "On our structures, mostly of non-metals, VASP's single points repeated 133 of r²SCAN+rVV10's barriers to 0.008 eV on average (1% of their mean size), and 159 reaction energies to 0.012 eV (1%). A finer k-mesh moved such values by under 0.01 eV on average (under 1%), and by 0.17 eV at most.", "Energies are electronic ones, extrapolated to no smearing, with no zero-point, thermal or entropy terms and no spin–orbit coupling. They hold for this slab and coverage, and the slab's size wasn't varied for this case."], "doubts": ["Some of these results are doubtful; see the notes after them."], "reacting_bonds": {"site_and_mechanism": "at an OH bonded to one Si, with the proton of a neighbour, an OH bonded to one Si", "bonds_to_form": ["H124–Cl136", "Mo133–O113"], "bonds_to_break": ["O123–H124"], "pairs_that_the_search_drew_together": ["H114–O123"], "bonds_free_to_break_or_stay": ["Mo133–Cl136", "O113–H114"]}, "outcome": "One saddle was found on the path.", "values": [{"quantity": "barrier"}, {"quantity": "saddle's energy from the gas"}, {"quantity": "reverse barrier"}, {"quantity": "largest rise"}, {"quantity": "adsorption energy", "definition": "The energy of the adsorbed complex less that of the reactants apart. It's negative where the gas binds, before it reacts. Only places near the reacting sites were searched.", "eV": {"r²SCAN+rVV10": -0.45, "HSE06-D3(BJ)": -0.52, "rev-vdW-DF2": -0.33, "RPBE": 0.28, "ωB97M-V on a cluster": -0.5}, "agreement": "The slab's 3 methods with dispersion agree on the sign, and span 0.19 eV, or 42% of r²SCAN+rVV10's value. RPBE, without dispersion, has the opposite sign to r²SCAN+rVV10.", "zero_point_term_to_add_eV": {"r²SCAN+rVV10": 0.02}}, {"quantity": "reaction energy", "definition": "The energy of the products apart less that of the reactants apart. It's negative where the step releases energy. The surface after was relaxed from this path's end, and may not be in its lowest form.", "eV": {"r²SCAN+rVV10": -0.32, "HSE06-D3(BJ)": -0.44, "rev-vdW-DF2": -0.15, "RPBE": 0.72, "ωB97M-V on a cluster": -0.55}, "agreement": "The slab's 3 methods with dispersion agree on the sign, and span 0.29 eV, or 91% of r²SCAN+rVV10's value. RPBE, without dispersion, has the opposite sign to r²SCAN+rVV10.", "zero_point_term_to_add_eV": {"r²SCAN+rVV10": -0.13}}, {"quantity": "reaction energy to the lowest product found", "definition": "The same equation's energy, to the lowest product of a separate search over sites and conformers, which a learned potential proposed and DFT relaxed. No path to that product was calculated. This case's series take this value. Its route or site, before it relaxed: at an OH bonded to one Si, with that group's own hydrogen. In it O113 is bonded to Si87 and Mo133; Mo133 is bonded to O135, O134, O113, Cl137, O123 and O131.", "eV": {"r²SCAN+rVV10": -0.4, "HSE06-D3(BJ)": -0.52, "rev-vdW-DF2": -0.23, "RPBE": 0.57}, "agreement": "The slab's 3 methods with dispersion agree on the sign, and span 0.29 eV, or 72% of r²SCAN+rVV10's value. RPBE, without dispersion, has the opposite sign to r²SCAN+rVV10."}, {"quantity": "reaction energy before anything leaves", "definition": "The energy of the path's end less that of the reactants apart.", "eV": {"r²SCAN+rVV10": -0.66, "HSE06-D3(BJ)": -0.78, "rev-vdW-DF2": -0.44, "RPBE": 0.74, "ωB97M-V on a cluster": -0.87}, "agreement": "The slab's 3 methods with dispersion agree on the sign, and span 0.34 eV, or 52% of r²SCAN+rVV10's value. RPBE, without dispersion, has the opposite sign to r²SCAN+rVV10.", "zero_point_term_to_add_eV": {"r²SCAN+rVV10": -0.08}}, {"quantity": "desorption energy of what leaves", "definition": "The energy of the products apart less that of the path's end. It includes the surface's relaxation afterwards, and no barrier to it was searched for.", "eV": {"r²SCAN+rVV10": 0.34, "HSE06-D3(BJ)": 0.34, "rev-vdW-DF2": 0.29, "RPBE": -0.02, "ωB97M-V on a cluster": 0.32}, "agreement": "The slab's 3 methods with dispersion agree on the sign, and span 0.05 eV, or 15% of r²SCAN+rVV10's value.", "zero_point_term_to_add_eV": {"r²SCAN+rVV10": -0.05}}], "states": {"about": "All of these are r²SCAN+rVV10's, unless a key names another method. An atom's number is its place in the cell, and a bonded neighbour is any atom within about 1.3 times the sum of the covalent radii, which at a saddle can be a mere contact. Energies count from the surface before the step, with any arriving gas far away. An imaginary wavenumber is from DFT's curvature along a direction that the optimiser's model gave, so its size is a lower limit. Stiff vibrations are the harmonic ones above 1300 cm⁻¹, of the atoms around the reacting bonds alone. A slab's gap and edges are those of the whole thin slab at its k-points, surface states and underside included, so they aren't the material's own. Where a molecule has no bound empty level, its LUMO is a state of its box. The dipole is the whole cell's, and is positive where its positive end is on top.", "in_order": [{"state": "the surface before the step", "is": "a minimum", "lengths_Å": {"O123–H124": 0.97, "H114–O123": 2.14, "O113–H114": 0.97}, "stiff_vibrations_per_cm": [3674, 3686], "bonded_neighbours_Å": {"O113": "H114 0.97, Si87 1.65", "H114": "O113 0.97", "O123": "H124 0.97, Si92 1.65", "H124": "O123 0.97"}, "bader_charges_e": {"O113": -1.46, "H114": 0.63, "O123": -1.46, "H124": 0.63}, "gap_eV": {"r²SCAN+rVV10": 2.78, "HSE06-D3(BJ)": 3.37}, "band_edges_from_the_vacuum_eV": {"r²SCAN+rVV10": {"highest_filled": -5.78, "lowest_empty": -3.0}, "HSE06-D3(BJ)": {"highest_filled": -6.28, "lowest_empty": -2.91}}, "dipole_e_Å": -0.86}, {"state": "the arriving gas", "is": "a molecule of MoO₂Cl₂", "lengths_Å": {"Mo133–Cl136": 2.25}, "bonded_neighbours_Å": {"Mo133": "O134 1.68, O135 1.68, Cl137 2.25, Cl136 2.25", "Cl136": "Mo133 2.25"}, "bader_charges_e": {"Mo133": 2.46, "Cl136": -0.48}, "homo_lumo_gap_eV": {"r²SCAN+rVV10": 4.18, "HSE06-D3(BJ)": 5.28}}, {"state": "the adsorbed complex", "is": "a minimum off the path, the lowest that was found with the gas whole, which may lie at another site", "energy_eV": -0.45, "lengths_Å": {"Mo133–Cl136": 2.25, "O134–H130": 2.04, "Mo133–O121": 3.18}, "stiff_vibrations_per_cm": [3674, 3688], "bonded_neighbours_Å": {"O121": "H122 0.98, Si91 1.66", "H130": "O129 0.97", "Mo133": "O135 1.68, O134 1.68, Cl137 2.25, Cl136 2.25", "O134": "Mo133 1.68", "Cl136": "Mo133 2.25"}, "bader_charges_e": {"O121": -1.47, "H130": 0.64, "Mo133": 2.47, "O134": -0.77, "Cl136": -0.47, "sum over the atoms from the gas": 0.0}, "gap_eV": {"r²SCAN+rVV10": 1.01, "HSE06-D3(BJ)": 1.78}, "dipole_e_Å": -0.7}, {"state": "the path's start", "is": "a minimum", "energy_eV": 0.18, "lengths_Å": {"H124–Cl136": 1.79, "Mo133–O113": 1.97, "O123–H124": 1.04, "H114–O123": 1.01, "Mo133–Cl136": 2.47, "O113–H114": 2.83}}, {"state": "the saddle", "is": "a saddle", "energy_eV": 0.25, "lengths_Å": {"H124–Cl136": 1.65, "Mo133–O113": 1.94, "O123–H124": 1.09, "H114–O123": 1.0, "Mo133–Cl136": 2.58, "O113–H114": 2.83}, "angles_deg": {"O123–H124–Cl136": 163, "Mo133–Cl136–H124": 97, "Cl136–Mo133–O113": 87, "H114–O113–Mo133": 96}, "imaginary_wavenumber_per_cm": 38, "stiff_vibrations_per_cm": [1546, 1849, 3140], "bonded_neighbours_Å": {"O113": "Si87 1.64, Mo133 1.94", "H114": "O123 1.00", "O123": "H114 1.00, H124 1.09, Si92 1.71", "H124": "O123 1.09, Cl136 1.65", "Mo133": "O135 1.68, O134 1.71, O113 1.94, Cl137 2.32, Cl136 2.58", "Cl136": "H124 1.65, Mo133 2.58"}, "bader_charges_e": {"O113": -1.43, "H114": 0.66, "O123": -1.41, "H124": 0.61, "Mo133": 2.62, "Cl136": -0.6}, "gap_eV": {"r²SCAN+rVV10": 2.45, "HSE06-D3(BJ)": 3.28}, "dipole_e_Å": -1.64}, {"state": "the path's end", "is": "a minimum", "energy_eV": -0.66, "lengths_Å": {"H124–Cl136": 1.29, "Mo133–O113": 1.92, "O123–H124": 2.1, "H114–O123": 0.97, "Mo133–Cl136": 4.92, "O113–H114": 2.42}, "stiff_vibrations_per_cm": [2799, 3737], "bonded_neighbours_Å": {"O113": "Si87 1.63, Mo133 1.92", "H114": "O123 0.97", "O123": "H114 0.97, Si92 1.65", "H124": "Cl136 1.29", "Mo133": "O135 1.68, O134 1.69, O113 1.92, O115 2.40, O131 2.43, Cl137 2.35", "Cl136": "H124 1.29"}, "bader_charges_e": {"O113": -1.43, "H114": 0.63, "O123": -1.45, "H124": 0.35, "Mo133": 2.66, "Cl136": -0.36}, "gap_eV": {"r²SCAN+rVV10": 2.65, "HSE06-D3(BJ)": 3.37}, "dipole_e_Å": -1.6, "other_bonds_since_the_reactants": "O115–Mo133 and O131–Mo133 formed"}, {"state": "the surface after the step", "is": "a minimum", "lengths_Å": {"Mo133–O113": 1.91, "H114–O123": 0.97, "O113–H114": 2.63}, "stiff_vibrations_per_cm": [3724], "bonded_neighbours_Å": {"O113": "Si87 1.63, Mo133 1.91", "H114": "O123 0.97", "O123": "H114 0.97, Si92 1.64", "Mo133": "O135 1.69, O134 1.69, O113 1.91, O115 2.39, O131 2.42, Cl137 2.35"}, "bader_charges_e": {"O113": -1.41, "H114": 0.64, "O123": -1.46, "Mo133": 2.67}, "gap_eV": {"r²SCAN+rVV10": 2.54, "HSE06-D3(BJ)": 3.36}, "band_edges_from_the_vacuum_eV": {"r²SCAN+rVV10": {"highest_filled": -6.84, "lowest_empty": -4.29}, "HSE06-D3(BJ)": {"highest_filled": -7.34, "lowest_empty": -3.98}}, "dipole_e_Å": -1.43, "other_bonds_since_the_reactants": "O115–Mo133 and O131–Mo133 formed"}, {"state": "the leaving gas", "is": "a molecule of HCl", "lengths_Å": {"H124–Cl136": 1.28}, "stiff_vibrations_per_cm": [2971], "bonded_neighbours_Å": {"H124": "Cl136 1.28", "Cl136": "H124 1.28"}, "bader_charges_e": {"H124": 0.29, "Cl136": -0.29}, "homo_lumo_gap_eV": {"r²SCAN+rVV10": 7.77, "HSE06-D3(BJ)": 8.29}}]}, "structures": {"about": "Positions in Å of the reacting groups and the atoms that hold them, with the vacuum along +z. The slab is periodic in its plane, so two bonded atoms may be printed a cell apart. The minima and saddles are r²SCAN+rVV10's.", "the path's start": "Si87 -5.34 9.24 15.36; Si92 -7.98 7.67 15.18; O113 -5.42 9.19 16.99; H114 -7.07 6.90 17.12; O115 -5.18 12.40 16.90; O123 -7.86 7.49 16.90; H124 -7.86 8.22 17.64; O131 -7.99 10.83 16.90; Mo133 -5.04 9.24 18.93; O134 -4.06 10.63 18.83; O135 -4.05 7.86 18.93; Cl136 -7.48 8.99 19.21; Cl137 -5.24 9.42 21.23", "the saddle": "Si87 -5.35 9.24 15.35; Si92 -7.98 7.66 15.19; O113 -5.45 9.21 16.99; H114 -7.08 6.89 17.12; O115 -5.20 12.38 16.91; O123 -7.86 7.47 16.89; H124 -7.93 8.16 17.73; O131 -7.97 10.86 16.90; Mo133 -5.16 9.36 18.90; O134 -3.78 10.35 18.78; O135 -4.57 7.84 19.28; Cl136 -7.69 8.92 19.18; Cl137 -5.69 10.38 20.92", "the path's end": "Si87 -5.33 9.25 15.24; Si92 -7.98 7.67 15.28; O113 -5.41 9.37 16.86; H114 -7.19 7.82 17.41; O115 -5.36 12.18 16.89; O123 -7.98 7.53 16.93; H124 -9.39 7.72 18.46; O131 -7.85 10.69 16.91; Mo133 -5.94 10.40 18.39; O134 -4.41 10.61 19.08; O135 -6.69 9.17 19.26; Cl136 -9.89 7.74 19.66; Cl137 -7.05 12.23 19.37"}, "notes_on_the_results": {"doubts": ["The path's start lies 0.63 eV above the adsorbed complex. No path up to it was converged, so a higher saddle may lie there. Or a much easier way may start from that complex.", "The path starts where O113–H114 parted already. No path up to there was converged, so a higher saddle may come first."]}, "run_times": ["search for the step's paths with the learned potential PET-MAD and D3(BJ) (137 atoms): 4,324 s on 16 vCPUs (Intel Xeon).", "first guesses at the step's saddles with the learned potential PET-MAD and D3(BJ) (137 atoms): 519 s on 16 vCPUs (AMD EPYC).", "searches for saddles and their ends with a learned potential, and not DFT, 3 runs (137 atoms): 34 to 277 s each on one shared H100.", "turning groups about their bonds, with no energies: 4 s on 4 vCPUs (Intel Xeon).", "relaxations with a learned potential, and not DFT, 2 runs (135 to 137 atoms): 22 to 41 s each on one shared H100.", "checks of the proposed structures with the learned potential PET-MAD and D3(BJ), 2 runs (137 atoms): 47 to 1,615 s each on 8 vCPUs (AMD EPYC).", "r²SCAN+rVV10 relaxation in our DFT code, with the learned potential PET-MAD choosing the steps, 10 runs (132 to 137 atoms): 43 to 105 s each on 16 vCPUs (AMD EPYC, Intel Xeon).", "r²SCAN+rVV10 single point in our DFT code, with a search for lower electronic states, 13 runs (132 to 137 atoms): 72 to 152 s each on 16 vCPUs (AMD EPYC, Intel Xeon).", "r²SCAN+rVV10 relaxation of a molecule in our DFT code, with the learned potential PET-MAD choosing the steps, 2 runs (2 to 5 atoms): 17 to 26 s each on 8 vCPUs (AMD EPYC).", "r²SCAN+rVV10 single point of a molecule in our DFT code, with a search for lower electronic states, 2 runs (2 to 5 atoms): 24 to 25 s each on 8 vCPUs (AMD EPYC).", "r²SCAN+rVV10 search for saddles and their ends in our DFT code, with the learned potential PET-MAD choosing the steps, 3 runs (137 atoms): 1,395 to 1,726 s each on 16 vCPUs (AMD EPYC).", "search for the lowest product with the learned potential PET-MAD and D3(BJ) (137 atoms): 1,169 s on 16 vCPUs (AMD EPYC).", "rev-vdW-DF2 single point in our DFT code, with a search for lower electronic states, 2 runs (132 to 135 atoms): 54 to 56 s each on 16 vCPUs (AMD EPYC, Intel Xeon).", "RPBE single point in our DFT code, with a search for lower electronic states, 2 runs (132 to 135 atoms): 29 to 34 s each on 16 vCPUs (AMD EPYC).", "HSE06-D3(BJ) single point in our DFT code, with a search for lower electronic states, 2 runs (132 to 135 atoms): 12 to 14 s each on one H200.", "ωB97M-V single point in our DFT code, with a search for lower electronic states (135 atoms): 23 s on one H200.", "rev-vdW-DF2 single point of a molecule in our DFT code, with a search for lower electronic states, 2 runs (2 to 5 atoms): 18 s each on 8 vCPUs (AMD EPYC).", "RPBE single point of a molecule in our DFT code, with a search for lower electronic states, 2 runs (2 to 5 atoms): 9 to 12 s each on 8 vCPUs (AMD EPYC).", "HSE06-D3(BJ) single point of a molecule in our DFT code, with a search for lower electronic states, 2 runs (2 to 5 atoms): 19 to 20 s each on 8 vCPUs (AMD EPYC).", "rev-vdW-DF2 single points on 4 structures in our DFT code, with a search for lower electronic states (137 atoms): 234 s on 16 vCPUs (AMD EPYC).", "RPBE single points on 4 structures in our DFT code, with a search for lower electronic states (137 atoms): 136 s on 16 vCPUs (AMD EPYC).", "HSE06-D3(BJ) single points on 4 structures in our DFT code, with a search for lower electronic states (137 atoms): 53 s on one H200.", "r²SCAN+rVV10 force constants by finite differences in our DFT code, 5 runs (132 to 137 atoms): 266 to 1,353 s each on 16 vCPUs (AMD EPYC, Intel Xeon).", "r²SCAN+rVV10 force constants by finite differences in our DFT code, 2 runs (2 to 5 atoms): 45 to 70 s each on 8 vCPUs (AMD EPYC).", "single points of a molecule or a capped cluster in HSE06-D3(BJ), ωB97M-V, r²SCAN+rVV10, in a triple-zeta basis, in our DFT code, 7 runs (2 to 30 atoms): 7 to 128 s each on 8 vCPUs (AMD EPYC, Intel Xeon)."]}